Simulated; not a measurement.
{"material": "amorphous SiO₂/largely crystalline HfO₂ with an oxide layer of 75% Tl and 25% Ti", "family": "dipole layers between amorphous silica and largely crystalline hafnia", "design": {"dopant": "Tl", "codopant": "Ti", "share": 25}, "added_cations_1e14_per_cm2": {"Ti": 1.81, "Tl": 5.44}, "method": "Learned potentials made this structure. NEP89 quenched the two films, and PET-MAD relaxed them, and then, with every mass set to 25 u, melted the middle of the stack at 5000 K, held it at 3200 K for 4.5 ps, cooled it to 1400 K in 9 ps and then to 100 K, and relaxed it. r²SCAN at 500 eV (PAW, Γ point, dipole correction) then relaxed it for up to 12 steps, towards 0.12 eV/Å. Atoms tagged 0 stayed where the potentials put them, and those tagged 2 moved as one body. The undoped stacks' and crystalline oxides' values were calculated beforehand in the DFT code, with the same PAW files. A threshold shift is the vacuum step of a blank, which is the same stack with a layer of HfO₂, less this stack's.", "check_against_measurements": "This method missed its check: for six elements, differences between mean shifts were 0.32 V off, where 0.25 was allowed and predicting no change gives 0.44. That supports a large change's direction, and not its size. The other quantities are unchecked. Measured with Ti alone, in other stacks: about +0.25 V for 1 nm of its oxide (Maeng et al., Applied Physics Letters 96, 082905, 2010). No measured shift was compared for Tl.", "limits": "There is no silicon channel, gate metal or fixed charge, and the layer was put at the interface by hand. The potentials have no explicit long-range electrostatics. PET-MAD's energies favour large dipoles more than r²SCAN's do, so it probably exaggerates differences between layers. The slab's free faces can set its gap. The melt's height is fixed by an assumed volume for each oxide, which the added thickness mostly repeats.", "note": "This is one small glass. Its step scatters from glass to glass by 0.6 to 1.2 V, depending on the layer, so only the mean of many is a prediction. A state's shares are as the DFT code divides it among the atoms, and another division would give other shares.", "zero_of_the_shifts": "The blank only adds HfO₂ to HfO₂, which should shift nothing, yet its vacuum step lies 0.26 ± 0.05 V from that of the stack with no layer, for an unknown cause. So the zero of these shifts is unsure by about that much, and those from the blank were mostly more negative than the measured ones.", "threshold_shift_of_all_cells_V": {"mean": -0.962, "standard_error": 0.072, "cells": 125, "mean_from_the_stack_with_no_layer": -0.69}, "r2SCAN": {"vacuum_step_hafnia_less_silica_eV": -0.754, "slab_gap_eV": 2.307, "highest_filled_state_shares": {"Si": 0.03, "O": 0.55, "Hf": 0.01, "Tl": 0.41, "Ti": 0.0}, "lowest_empty_state_shares": {"Si": 0.0, "O": 0.19, "Hf": 0.05, "Tl": 0.01, "Ti": 0.75}, "threshold_shift_V": -0.725, "largest_force_left_eV_per_angstrom": 0.102, "dopants": {"Ti": {"effective_coordination_number": 4.44, "oxygen_bond_angstrom": 1.887, "share_of_its_oxygens_on_Si": 0.22, "share_of_its_oxygens_on_Hf": 0.78}, "Tl": {"effective_coordination_number": 4.37, "oxygen_bond_angstrom": 2.716, "share_of_its_oxygens_on_Si": 0.54, "share_of_its_oxygens_on_Hf": 0.64}}, "Si_O_Si_bridges": 44, "oxygens_on_one_Si": 9, "O_O_bonds": 0}, "structure_from_the_learned_potentials": {"cell_angstrom": [10.5, 10.5, 29.0], "elements": "Si O Si O O O O O O Si O O Si O O O Si O O O Si O O O Si O O O O O Si O Si Si Si Si Si Si O O O O O Si Si O O O Si O O Si O Si Si O O Si O Si O O O O Si O O O O O Si O O Hf O O O O O O O O Hf Hf O Hf O O Hf O O O O O O O O O Hf Hf Hf Hf Hf Hf Hf O Hf O O O O O Hf Hf Hf Hf O O O Hf O O O Hf O O O Hf O O O O O Hf Hf O O O O Hf O Hf O O O O Tl O O Ti Tl Tl O Tl O O Tl Ti Tl", "tags": "001010011000010001111111000001010000111000110110110101100110010001101110211221221112112121212112221212111221111211212211222211222212122112121221111111111111111", "positions_angstrom": [[4.132, 8.754, 5.86], [2.688, 8.373, 5.158], [7.619, 9.33, 13.27], [7.721, 10.191, 6.221], [9.055, 5.422, 13.482], [3.812, 10.216, 6.468], [1.936, 1.716, 5.978], [4.008, 3.027, 10.07], [4.406, 9.379, 11.881], [5.612, 3.394, 6.572], [0.353, 2.418, 8.068], [10.269, 0.332, 6.574], [8.254, 7.881, 8.395], [9.145, 3.154, 10.212], [8.756, 3.938, 7.83], [3.432, 5.638, 8.278], [9.342, 2.672, 8.662], [2.595, 0.821, 10.733], [2.922, 7.298, 12.097], [6.566, 3.05, 10.656], [4.205, 7.9, 11.246], [8.123, 8.39, 16.825], [8.228, 3.255, 12.765], [1.472, 6.456, 10.043], [0.407, 1.832, 6.53], [3.043, 1.366, 8.248], [9.001, 9.326, 8.378], [4.945, 4.82, 6.149], [0.233, 7.231, 5.48], [8.44, 7.986, 12.83], [9.237, 6.753, 5.918], [3.676, 7.805, 9.7], [8.638, 3.799, 6.204], [2.546, 6.866, 8.903], [3.883, 5.871, 6.723], [1.753, 7.31, 6.005], [1.435, 7.45, 11.364], [8.066, 4.298, 14.288], [5.107, 0.68, 10.209], [9.83, 2.774, 5.703], [2.514, 5.866, 5.828], [5.71, 3.415, 8.176], [1.579, 10.296, 12.976], [1.321, 10.472, 11.399], [7.04, 8.724, 6.002], [5.648, 7.169, 11.496], [0.076, 0.904, 11.054], [8.46, 1.379, 8.184], [5.442, 3.728, 9.709], [6.947, 10.011, 11.939], [4.424, 7.41, 6.748], [9.562, 6.956, 13.404], [5.634, 8.903, 5.198], [6.681, 6.303, 10.563], [7.944, 3.667, 11.259], [9.16, 6.843, 7.541], [8.917, 5.226, 5.49], [3.704, 1.425, 9.761], [7.68, 7.321, 9.784], [3.354, 1.25, 6.679], [6.888, 8.104, 7.524], [0.326, 6.916, 12.377], [7.098, 3.296, 5.907], [4.581, 2.198, 6.168], [8.854, 0.055, 7.334], [1.228, 8.937, 10.778], [5.232, 1.228, 12.932], [1.863, 7.658, 7.625], [7.737, 5.288, 11.229], [5.606, 5.34, 9.806], [5.453, 0.147, 11.738], [8.114, 7.74, 5.255], [9.135, 1.558, 23.788], [6.849, 1.637, 18.363], [5.175, 5.057, 19.916], [6.326, 1.556, 23.838], [9.136, 5.06, 23.785], [7.997, 8.338, 19.975], [1.396, 3.307, 22.026], [3.891, 8.556, 23.789], [2.798, 8.598, 20.177], [7.916, 5.016, 20.205], [9.323, 6.585, 16.547], [10.43, 10.305, 23.414], [5.259, 8.707, 19.539], [4.035, 3.258, 19.701], [3.886, 1.563, 23.784], [2.878, 6.577, 18.081], [7.764, 1.558, 22.315], [5.274, 1.395, 19.655], [3.927, 6.806, 21.829], [8.129, 3.454, 18.071], [9.142, 8.559, 23.788], [7.871, 5.503, 15.623], [10.105, 7.363, 14.876], [3.883, 5.06, 23.789], [6.325, 5.056, 23.839], [3.921, 3.314, 21.829], [6.599, 4.986, 18.541], [5.18, 6.807, 23.414], [1.485, 5.264, 18.45], [2.515, 5.058, 22.313], [9.276, 3.333, 19.803], [9.31, 6.665, 19.748], [4.063, 6.93, 19.61], [6.646, 3.307, 22.025], [10.433, 6.807, 23.41], [2.786, 1.582, 20.222], [7.979, 1.712, 20.057], [0.123, 2.481, 18.716], [6.589, 10.117, 17.862], [9.172, 3.306, 21.831], [9.826, 2.679, 16.821], [2.826, 1.975, 16.809], [7.763, 5.058, 22.314], [3.882, 10.35, 19.656], [9.175, 10.306, 21.83], [1.077, 5.058, 23.836], [3.891, 2.488, 15.221], [7.615, 10.15, 15.956], [1.076, 1.556, 23.842], [6.332, 8.559, 23.84], [6.65, 10.306, 22.022], [5.176, 3.308, 23.412], [3.292, 0.341, 17.775], [5.551, 3.278, 18.083], [6.651, 6.808, 22.028], [5.183, 10.306, 23.413], [1.399, 10.308, 22.026], [3.926, 10.304, 21.831], [8.983, 3.262, 15.142], [9.176, 6.809, 21.828], [2.776, 3.552, 18.027], [2.518, 8.558, 22.315], [2.512, 1.558, 22.315], [6.547, 9.026, 14.468], [2.682, 5.004, 20.179], [1.402, 6.809, 22.02], [6.323, 1.302, 15.802], [10.426, 3.306, 23.415], [0.095, 7.032, 18.256], [7.768, 8.558, 22.316], [1.083, 8.556, 23.837], [0.115, 4.801, 16.854], [8.685, 1.014, 17.071], [5.683, 6.792, 18.074], [10.268, 1.53, 13.445], [1.04, 1.961, 16.075], [0.001, 5.014, 19.883], [6.85, 8.338, 18.507], [5.557, 6.619, 15.164], [10.486, 10.311, 19.476], [8.089, 6.386, 18.203], [1.148, 3.214, 11.051], [6.417, 3.875, 14.338], [8.596, 10.342, 14.125], [1.201, 4.396, 14.446], [5.535, 2.25, 14.496], [3.018, 9.348, 14.416]]}, "structure_after_r2SCAN": {"cell_angstrom": [10.5, 10.5, 29.0], "elements": "Si O Si O O O O O O Si O O Si O O O Si O O O Si O O O Si O O O O O Si O Si Si Si Si Si Si O O O O O Si Si O O O Si O O Si O Si Si O O Si O Si O O O O Si O O O O O Si O O Hf O O O O O O O O Hf Hf O Hf O O Hf O O O O O O O O O Hf Hf Hf Hf Hf Hf Hf O Hf O O O O O Hf Hf Hf Hf O O O Hf O O O Hf O O O Hf O O O O O Hf Hf O O O O Hf O Hf O O O O Tl O O Ti Tl Tl O Tl O O Tl Ti Tl", "tags": "001010011000010001111111000001010000111000110110110101100110010001101110211221221112112121212112221212111221111211212211222211222212122112121221111111111111111", "positions_angstrom": [[4.132, 8.754, 5.86], [2.688, 8.373, 5.158], [7.578, 9.29, 13.21], [7.721, 10.191, 6.221], [9.082, 5.381, 13.444], [3.812, 10.216, 6.468], [1.936, 1.716, 5.978], [4.004, 3.018, 10.076], [4.398, 9.378, 11.843], [5.612, 3.394, 6.572], [0.353, 2.418, 8.068], [10.269, 0.332, 6.574], [8.254, 7.881, 8.395], [9.142, 3.171, 10.203], [8.756, 3.938, 7.83], [3.432, 5.638, 8.278], [9.342, 2.672, 8.662], [2.614, 0.809, 10.73], [2.908, 7.304, 12.08], [6.566, 3.039, 10.625], [4.193, 7.896, 11.231], [7.977, 8.346, 16.765], [8.187, 3.248, 12.733], [1.472, 6.449, 10.038], [0.407, 1.832, 6.53], [3.043, 1.366, 8.248], [9.001, 9.326, 8.378], [4.945, 4.82, 6.149], [0.233, 7.231, 5.48], [8.375, 7.931, 12.774], [9.237, 6.753, 5.918], [3.682, 7.803, 9.683], [8.638, 3.799, 6.204], [2.546, 6.866, 8.903], [3.883, 5.871, 6.723], [1.753, 7.31, 6.005], [1.423, 7.462, 11.345], [8.002, 4.285, 14.219], [5.116, 0.662, 10.146], [9.83, 2.774, 5.703], [2.514, 5.866, 5.828], [5.71, 3.415, 8.176], [1.526, 10.274, 12.912], [1.301, 10.473, 11.334], [7.04, 8.724, 6.002], [5.63, 7.157, 11.493], [0.078, 0.908, 10.936], [8.46, 1.379, 8.184], [5.432, 3.726, 9.705], [6.944, 9.997, 11.872], [4.424, 7.41, 6.748], [9.524, 6.939, 13.364], [5.634, 8.903, 5.198], [6.666, 6.302, 10.556], [7.931, 3.668, 11.23], [9.16, 6.843, 7.541], [8.917, 5.226, 5.49], [3.71, 1.418, 9.752], [7.668, 7.312, 9.774], [3.354, 1.25, 6.679], [6.888, 8.104, 7.524], [0.302, 6.946, 12.352], [7.098, 3.296, 5.907], [4.581, 2.198, 6.168], [8.854, 0.055, 7.334], [1.228, 8.934, 10.72], [5.198, 1.233, 12.838], [1.863, 7.658, 7.625], [7.716, 5.287, 11.227], [5.59, 5.335, 9.806], [5.453, 0.133, 11.676], [8.114, 7.74, 5.255], [8.972, 1.517, 23.712], [6.699, 1.582, 18.311], [5.009, 5.019, 19.829], [6.163, 1.515, 23.762], [8.973, 5.02, 23.71], [7.814, 8.29, 19.882], [1.233, 3.266, 21.95], [3.729, 8.516, 23.713], [2.639, 8.559, 20.093], [7.745, 4.981, 20.131], [9.214, 6.566, 16.49], [10.268, 10.264, 23.339], [5.09, 8.686, 19.43], [3.879, 3.208, 19.626], [3.724, 1.522, 23.708], [2.712, 6.528, 18.013], [7.601, 1.517, 22.239], [5.128, 1.341, 19.6], [3.764, 6.765, 21.753], [7.98, 3.409, 17.996], [8.979, 8.518, 23.713], [7.77, 5.504, 15.5], [10.022, 7.37, 14.842], [3.72, 5.02, 23.714], [6.162, 5.015, 23.763], [3.758, 3.273, 21.753], [6.437, 4.94, 18.465], [5.018, 6.766, 23.339], [1.329, 5.205, 18.396], [2.352, 5.017, 22.237], [9.108, 3.314, 19.732], [9.136, 6.632, 19.669], [3.903, 6.899, 19.52], [6.484, 3.267, 21.95], [10.27, 6.766, 23.334], [2.625, 1.546, 20.14], [7.836, 1.666, 19.986], [-0.015, 2.473, 18.668], [6.42, 10.086, 17.749], [9.01, 3.265, 21.756], [9.701, 2.631, 16.767], [2.72, 1.954, 16.705], [7.6, 5.017, 22.239], [3.716, 10.317, 19.58], [9.012, 10.265, 21.755], [0.914, 5.017, 23.76], [3.791, 2.469, 15.114], [7.494, 10.116, 15.886], [0.913, 1.515, 23.766], [6.17, 8.518, 23.764], [6.487, 10.265, 21.947], [5.013, 3.267, 23.337], [3.167, 0.337, 17.692], [5.399, 3.215, 18.02], [6.488, 6.768, 21.952], [5.02, 10.265, 23.337], [1.237, 10.267, 21.951], [3.763, 10.263, 21.756], [8.867, 3.233, 15.107], [9.013, 6.768, 21.753], [2.634, 3.507, 17.942], [2.356, 8.518, 22.239], [2.349, 1.517, 22.24], [6.466, 8.999, 14.371], [2.519, 4.954, 20.104], [1.239, 6.768, 21.945], [6.233, 1.281, 15.67], [10.264, 3.265, 23.339], [-0.06, 7.015, 18.198], [7.605, 8.517, 22.24], [0.92, 8.515, 23.762], [-0.015, 4.768, 16.783], [8.561, 0.961, 17.016], [5.532, 6.752, 17.994], [10.188, 1.485, 13.403], [0.921, 1.907, 16.015], [-0.172, 4.989, 19.808], [6.679, 8.3, 18.412], [5.503, 6.566, 15.02], [10.326, 10.302, 19.369], [7.955, 6.296, 18.103], [1.163, 3.21, 11.045], [6.337, 3.875, 14.224], [8.548, 10.289, 14.083], [1.129, 4.427, 14.41], [5.45, 2.254, 14.398], [3.006, 9.403, 14.387]]}, "run_times": ["melt and quench of 2 cells with the learned potential PET-MAD, 64 runs (159 atoms): 1,997 to 5,311 s each on 4 vCPUs (AMD EPYC, Intel Xeon).", "r²SCAN relaxation, 125 runs (159 atoms): 112 to 1,273 s each on 16 vCPUs (AMD EPYC, Intel Xeon).", "HSE06 single point, 4 runs (159 atoms): 459 to 720 s each on 16 vCPUs (AMD EPYC)."]}